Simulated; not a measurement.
{"formula": "CoPt2", "space_group": "I4_1/amd", "property": "plasma frequency and Fermi velocity", "method": {"name": "r²SCAN", "program": "The DFT code and BoltzTraP2 26.3.1", "known_error": "In our tests on 28 metals, its plasma frequencies missed the measured ones by 13% in the median and were mostly too high, most of all in the magnets Fe and FeSn, at 1.7 and 2.6 times the measured."}, "notes": ["BoltzTraP2 interpolated the bands from 2044 irreducible k-points. The sums over the Fermi surface are at 300 K, without spin–orbit coupling. The plasma frequency is Drude's, unscreened. All electrons are taken to have one mean free path λ, which isn't calculated. Correlations that make electrons heavier are left out.", "These are the figures of the magnetic order that is given, and can change much with that order.", "The remaining notes are on the crystal's structure and ground state.", "r²SCAN puts the magnetic metals Cr, Fe and Co too low in energy beside many of their compounds, so one that has been made can seem unstable, most of all where that element is among its competing phases.", "r²SCAN can give a metal moments that are too large, or that the real one lacks, and can choose the wrong order."], "caution": "The crystal's structure or ground state is in some doubt; see the notes after the results.", "structure": {"origin_choice": 2, "cell": {"a": 3.849, "c": 22.967}, "sites": [["Co", "8e", 0, 0.25, 0.2897], ["Pt", "8e", 0, 0.25, 0.1233], ["Pt", "8e", 0, 0.25, 0.79]], "relaxed_in": "r²SCAN", "starting_structure": "a calculated one, made by putting other elements into a structure from the Materials Project or the Crystallography Open Database and relaxing it with the learned potential PET-OMat"}, "values": {"plasma_frequency_eV": 4.45, "rms_fermi_velocity_1e5_m_per_s": 3.65, "resistivity_times_mean_free_path_1e-16_ohm_m2": 11.3, "lowest_plasma_frequency_eV": 4.09, "highest_plasma_frequency_eV": 4.63, "resistivity_times_mean_free_path_along_best_axis_1e-16_ohm_m2": 10.3, "resistivity_times_mean_free_path_along_worst_axis_1e-16_ohm_m2": 14.0, "spin_polarisation_of_current_percent": 37}, "ground_state": {"method": "r²SCAN", "program": "dft", "energy_above_hull_meV_per_atom": 24, "magnetic_order": "ferromagnetic"}, "notes_on_the_results": {"notes": ["The plasma frequency is 4.63 eV in the ab plane and 4.09 along c, with a root mean square of 4.45.", "The resistivity times λ is 10.3 × 10⁻¹⁶ Ω m² in the ab plane and 14.0 along c, with a harmonic mean of 11.3.", "The mean plasma frequency is 3.69 eV for the majority spin and 2.49 eV for the minority spin, which add in squares. In these sums the two spins have 0.24 and 0.57 states per eV and atom, with root-mean-square velocities of 5.60 and 2.42 × 10⁵ m/s. With one relaxation time, the current's spin polarisation is 37%, in favour of the majority spin.", "The remaining notes are on the crystal's structure and ground state.", "The crystal lies 24 meV per atom above another structure of this formula, one from Alexandria in space group I4/mmm."]}, "run_times": {"this_property": ["r²SCAN single point with band energies, 17 runs (12 atoms, 800 k-points, spin-polarised): from 32 s (bands at 65 k-points) to 71 s (bands at 292 k-points) on 16 vCPUs (AMD EPYC), summing to 13 min.", "BoltzTraP2, band interpolation and Boltzmann transport, 5 runs (12 atoms, 24 bands): from 14 s (65 irreducible k-points) to 39 s (2,044 irreducible k-points) on 4 vCPUs (AMD EPYC), summing to 1.7 min.", "Together these used 3.6 vCPU-hours."]}}